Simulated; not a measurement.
{"formula": "Rb2CeMnO4", "space_group": "P2/m", "property": "band gap", "method": {"name": "HSE06, without phonons or spin–orbit coupling", "program": "dft", "known_error": "In our tests on eight chalcogenides of divalent manganese, HSE06 missed the measured gap by 0.3 eV on average, and was about 1 eV too narrow in the one oxide."}, "notes": ["Whether the gap is direct is judged in the zone of the magnetic cell, which is twice as large as the crystal's primitive cell and folds its bands.", "Excitations within a partly filled d shell can absorb light far below this gap.", "The remaining notes are on the crystal's structure and ground state.", "r²SCAN+U can choose the wrong magnetic order, or give one to a crystal that really has none."], "structure": {"cell": {"a": 5.789, "b": 3.55, "c": 6.755, "beta": 106.96}, "sites": [["Rb", "1a", 0, 0, 0], ["Rb", "1e", 0.5, 0.5, 0], ["Ce", "1f", 0, 0.5, 0.5], ["Mn", "1g", 0.5, 0, 0.5], ["O", "2m", 0.2257, 0, 0.6789], ["O", "2n", 0.2653, 0.5, 0.3242]], "relaxed_in": "r²SCAN+U (U = 1 eV on Ce and 1.7 eV on Mn)", "starting_structure": "a calculated one from the Alexandria database"}, "values": {"band_gap_eV": 2.91, "gap_type": "direct", "least_direct_gap_eV": 2.91, "sizes_of_the_largest_moments_within_atomic_spheres_μB": {"Mn": 4.33}}, "ground_state": {"method": "r²SCAN+U", "program": "dft", "energy_above_hull_meV_per_atom": 57, "band_gap_eV": 1.56, "magnetic_order": "antiferromagnetic"}, "run_times": {"this_property": ["HSE06 single point with band energies (16 atoms, 30 k-points, bands at 7 k-points, spin-polarised): 5.8 min on 16 vCPUs (Intel Xeon)."]}}